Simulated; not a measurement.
{"formula": "LiLa2AgO2Se2", "space_group": "P-4m2", "property": "relaxed structure and formation energy", "method": {"name": "r²SCAN", "program": "dft", "known_error": "On compounds other than oxides and halides in our tests, it missed measured formation enthalpies by 0.06 eV per atom and volumes by 1.6% on average. Its competing phases and elements may have used any of our builds. Put on one zero, their energies agreed within 0.13 meV per atom in nine of ten, but about one magnetic run in fifty ended in another state."}, "notes": ["A learned potential took the relaxation's first steps, and DFT finished it. No distortion of lower symmetry was looked for, except any that an order of spins or orbitals brings, so the crystal may be unstable against one.", "The hull is built from a list of measured and predicted phases of these elements, in the same method. Most of those were relaxed by a learned potential and then loosely by DFT, which in a few left the potential's cell as it was.", "In our tests the cohesive energies of 22 transition metals missed by 0.4 eV per atom on average, and a compound carries its elements' errors in proportion.", "A label such as O1 counts that element's sites, in the structure's order.", "Our list of phases has no other structure of this formula, so none was compared.", "r²SCAN puts Cu's and Ag's filled d levels too high, so such a compound's gap is typically 0.6 to 1.1 eV too narrow, and can close."], "structure": {"cell": {"a": 4.12, "c": 9.234}, "sites": [["Li", "1a", 0, 0, 0], ["Ag", "1b", 0.5, 0.5, 0], ["La", "2g", 0, 0.5, 0.3692], ["O", "1c", 0.5, 0.5, 0.5], ["O", "1d", 0, 0, 0.5], ["Se", "2g", 0, 0.5, 0.8162]], "relaxed_in": "r²SCAN", "before_relaxation": {"source": "a calculated one from the Open Quantum Materials Database", "space_group": "P-4m2", "cell": {"a": 4.119, "c": 9.188}, "sites": [["Li", "1a", 0, 0, 0], ["Ag", "1b", 0.5, 0.5, 0], ["La", "2g", 0, 0.5, 0.3688], ["O", "1c", 0.5, 0.5, 0.5], ["O", "1d", 0, 0, 0.5], ["Se", "2g", 0, 0.5, 0.8142]]}}, "values": {"formation_energy_eV_per_atom": -2.454, "energy_above_hull_meV_per_atom": 2, "cohesive_energy_eV_per_atom": 5.33, "band_gap_eV": 2.5, "gap_is_direct": true, "least_direct_gap_eV": 2.5, "density_g_per_cm3": 6.17, "volume_Å3_per_atom": 19.59, "magnetic_order": "none", "dimensions_of_bonding": 3, "is_polar": false, "nearest_neighbours_Å": {"La–O": 2.39, "Ag–Se": 2.67, "Li–Se": 2.67}, "neighbours": {"Li": "4 Se at 2.67 Å and 4 Ag at 2.91 Å [LiSe₄ tetrahedron, angles 101 to 114°]", "Ag": "4 Se at 2.67 Å and 4 Li at 2.91 Å [AgSe₄ tetrahedron, angles 101 to 114°]", "La": "4 O at 2.39 Å and 4 Se at 3.38 Å [1 more Se at 4.13 Å]", "O1": "4 La at 2.39 Å", "O2": "4 La at 2.39 Å", "Se": "2 Li at 2.67 Å, 2 Ag at 2.67 Å and 4 La at 3.38 Å"}, "shortest_distances_of_other_pairs_Å": {"La–La": 3.78, "Li–La": 3.98, "Ag–La": 3.98}, "lowest_mixture_of_other_formulas": [{"formula": "LaAgOSe", "space_group": "P4/nmm", "share_of_atoms": 0.5, "formation_energy_eV_per_atom": -2.221, "structure_is_from": "OQMD"}, {"formula": "LiLaOSe", "space_group": "P4/nmm", "share_of_atoms": 0.5, "formation_energy_eV_per_atom": -2.692, "structure_is_from": "OQMD"}], "energy_above_that_mixture_meV_per_atom": 2}, "notes_on_the_results": {"notes": ["Through its 4 Se, Li shares edges with 4 Ag and 4 La, and corners with 4 Li (Li–Se–Li 101°) and 8 La. Through its 4 Se, Ag shares edges with 4 Li and 4 La, and corners with 4 Ag (Ag–Se–Ag 101°) and 8 La. Through its 4 O and 4 Se, La shares faces with 4 La, edges with 2 Li, 2 Ag and 4 La, and corners with 4 Li, 4 Ag and 4 La.", "The formation energy is relative to bcc Li, fcc Ag, double hcp La, O₂ molecules and trigonal Se.", "No moments survive from a start with parallel spins.", "The band gap is direct, at Γ."]}, "run_times": {"relaxation_and_ground_state": ["The learned potential PET-MAD, first guess at the structure, which DFT may not use (8 atoms): 13 s on 4 vCPUs (AMD EPYC).", "r²SCAN single point, 2 runs (8 atoms): 9 s (64 k-points, spin-polarised) and 17 s (256 k-points) on 4 vCPUs (AMD EPYC).", "r²SCAN relaxation (8 atoms, 64 k-points, 5 steps): 17 s on 4 vCPUs (AMD EPYC).", "r²SCAN single point with band energies, 2 runs (8 atoms, 64 k-points): 6 s (bands at 3 k-points) and 18 s (bands at 55 k-points) on 4 vCPUs (AMD EPYC).", "Together these used 5.3 vCPU-minutes."]}}